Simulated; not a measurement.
{"formula": "CrO(OH)", "space_group": "R3m", "property": "orbital make-up of the electronic states", "method": {"name": "r²SCAN+U+rVV10 (U = 1 eV on Cr), with Löwdin's projections of the states", "program": "our DFT code", "known_error": "In our tests on eleven compounds of Cr to Ni, VASP's U, which acts on other orbitals than our DFT code's, gave the d states 1 to 9 points more of the valence edge, in one made the lowest empty state another band's, and moved the d states' centre up by up to 0.4 eV and the anion's p down by up to 0.6 in the five where those were compared, while another choice of orbitals often changes a share by 10 to 60% of itself."}, "notes": ["Our DFT code projects the states on free atoms' orbitals, made orthogonal by Löwdin's method, and our own script averages over energy, so counts and shares are approximate.", "A shell's centre is the mean energy of the middle 80% of its filled states, over all its element's atoms, and its marks are the means around their 10% and 90% points. Its count includes its share of the bonds, so a formally empty shell has one too.", "What a shell has below the lowest energy that is counted, as in the 2s bands of N, O and F, is left out, so its count can be short.", "Energies are from the valence-band top, and states are counted down to −12 eV. A shell may have gaps between its marks, so its centre is a mean and needn't be a level. Weight in a distant band can pull a mark far out, and the centre too.", "The U lowers the filled states of the shell that it acts on and raises the empty ones, so these figures depend on its size.", "The shares of the highest filled and the lowest empty state are means over any states that are degenerate with them. Those within 0.3 eV can differ, since a flatter band nearby can outweigh that state.", "The rest of the states lies in shells that aren't named, such as most elements' outer s, or in no orbital, as between the atoms. Most metals' empty p shells aren't projected on, so their neighbours' counts and shares take in part of that weight.", "The remaining notes are on the crystal's structure and ground state.", "A real form can lie above another if it is made at high pressure or temperature. DFT can also misrank two forms, as r²SCAN puts rutile above anatase, and hcp Co above bcc.", "In our tests on oxides, the gap in r²SCAN with a U missed measured ones by 0.5 eV on average, and was about as often too wide as too narrow.", "r²SCAN+U+rVV10 can choose the wrong magnetic order, or give one to a crystal that really has none."], "caution": "The crystal's structure or ground state is in some doubt; see the notes after the results.", "values": {"filled_shells": {"Cr 3d": {"electrons_per_atom": 4.1, "centre_eV": -2.33, "lower_mark_eV": -5.6, "upper_mark_eV": -0.5}, "O 2p": {"electrons_per_atom": 5.0, "centre_eV": -4.06, "lower_mark_eV": -7.3, "upper_mark_eV": -1.7}, "H 1s": {"electrons_per_atom": 0.3, "centre_eV": -7.52, "lower_mark_eV": -8.3, "upper_mark_eV": -3.7}}, "shares_within_0.3_eV_of_the_valence_band_top_percent": {"Cr 3d": 60, "O 2p": 37, "the rest": 3}, "shares_within_0.3_eV_of_the_conduction_band_bottom_percent": {"Cr 3d": 77, "O 2p": 13, "the rest": 10}, "shares_of_the_highest_filled_state_percent": {"Cr 3d": 58, "O 2p": 40, "the rest": 3}, "shares_of_the_lowest_empty_state_percent": {"Cr 3d": 74, "O 2p": 12, "H 1s": 1, "the rest": 13}}, "structure": {"cell": {"a": 2.978, "c": 13.428}, "sites": [["Cr", "3a", 0, 0, 0], ["O", "3a", 0, 0, 0.4051], ["O", "3a", 0, 0, 0.5892], ["H", "3a", 0, 0, 0.5107]], "relaxed_in": "r²SCAN+U+rVV10 (U = 1 eV on Cr)", "starting_structure": "a measured one, of the deuterated compound, from the Crystallography Open Database"}, "ground_state": {"method": "r²SCAN+U+rVV10", "program": "our DFT code", "energy_above_hull_meV_per_atom": 20, "magnetic_order": "antiferromagnetic"}, "notes_on_the_results": {"notes": ["The remaining notes are on the crystal's structure and ground state.", "The crystal lies 20 meV per atom above another structure of this formula, a measured one (COD 1008756) in space group Pmn2_1.", "In its magnetic order, a distortion strains the crystal by up to 0.6%, which is averaged out in the structure that is given."]}, "run_times": {"this_property": ["Our DFT code, r²SCAN+U+rVV10 single point with density of states (8 atoms, 405 k-points, 4,400-point k-mesh for the density of states, spin-polarised): 64 s on 16 vCPUs (AMD EPYC)."]}}